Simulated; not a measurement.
{"formula": "SrMg3Ga", "space_group": "P2_1/m", "property": "plasma frequency and Fermi velocity", "method": {"name": "r²SCAN", "program": "The DFT code and BoltzTraP2 26.3.1", "known_error": "In our tests on 28 metals, its plasma frequencies missed the measured ones by 13% in the median and were mostly too high, most of all in the magnets Fe and FeSn, at 1.7 and 2.6 times the measured."}, "notes": ["BoltzTraP2 interpolated the bands from 1640 irreducible k-points. The sums over the Fermi surface are at 300 K, without spin–orbit coupling. The plasma frequency is Drude's, unscreened. All electrons are taken to have one mean free path λ, which isn't calculated. Correlations that make electrons heavier are left out."], "values": {"plasma_frequency_eV": 3.45, "rms_fermi_velocity_1e5_m_per_s": 5.09, "resistivity_times_mean_free_path_1e-16_ohm_m2": 22.9, "lowest_plasma_frequency_eV": 2.85, "highest_plasma_frequency_eV": 4.14, "resistivity_times_mean_free_path_along_best_axis_1e-16_ohm_m2": 17.6, "resistivity_times_mean_free_path_along_worst_axis_1e-16_ohm_m2": 29.7}, "structure": {"cell": {"a": 7.611, "b": 4.515, "c": 7.995, "beta": 106.48}, "sites": [["Sr", "2e", 0.1949, 0.25, 0.1777], ["Mg", "2e", 0.0952, 0.25, 0.6421], ["Mg", "2e", 0.6517, 0.25, 0.4741], ["Mg", "2e", 0.6507, 0.25, 0.1035], ["Ga", "2e", 0.4774, 0.25, 0.7429]], "relaxed_in": "r²SCAN", "starting_structure": "a calculated one from the Alexandria database"}, "ground_state": {"method": "r²SCAN", "program": "dft", "energy_above_hull_meV_per_atom": 26, "magnetic_order": "none"}, "notes_on_the_results": {"notes": ["The plasma frequency is 4.14 eV along b, 3.24 at 3° from the normal to the ab plane and 2.85 at 3° from a, with a root mean square of 3.45. On their own k-mesh, these sums have 0.46 states per eV and atom at the Fermi level.", "The resistivity times λ is 17.6 × 10⁻¹⁶ Ω m² along b, 24.6 at 7° from c and 29.7 at 7° from the normal to the bc plane, with a harmonic mean of 22.9."]}, "run_times": {"this_property": ["r²SCAN single point with band energies, 7 runs (10 atoms, 180 k-points): from 11 s (bands at 88 k-points) to 44 s (bands at 1,640 k-points) on 16 vCPUs (AMD EPYC), summing to 2.5 min.", "BoltzTraP2, band interpolation and Boltzmann transport, 4 runs (10 atoms, 7 bands): from 6 s (88 irreducible k-points) to 21 s (1,640 irreducible k-points) on 4 vCPUs (Intel Xeon), summing to 41 s.", "Together these used 43 vCPU-minutes."]}}